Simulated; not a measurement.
{"formula": "Sr2RhPd3Ge4", "space_group": "P-4m2", "property": "plasma frequency and Fermi velocity", "method": {"name": "r²SCAN", "program": "The DFT code and BoltzTraP2 26.3.1", "known_error": "In our tests on 28 metals, its plasma frequencies missed the measured ones by 13% in the median and were mostly too high, most of all in the magnets Fe and FeSn, at 1.7 and 2.6 times the measured."}, "notes": ["BoltzTraP2 interpolated the bands from 252 irreducible k-points. The sums over the Fermi surface are at 300 K, without spin–orbit coupling. The plasma frequency is Drude's, unscreened. All electrons are taken to have one mean free path λ, which isn't calculated. Correlations that make electrons heavier are left out."], "values": {"plasma_frequency_eV": 4.56, "rms_fermi_velocity_1e5_m_per_s": 5.29, "resistivity_times_mean_free_path_1e-16_ohm_m2": 13.3, "lowest_plasma_frequency_eV": 2.79, "highest_plasma_frequency_eV": 5.22, "resistivity_times_mean_free_path_along_best_axis_1e-16_ohm_m2": 9.9, "resistivity_times_mean_free_path_along_worst_axis_1e-16_ohm_m2": 42.5}, "structure": {"cell": {"a": 4.305, "c": 10.513}, "sites": [["Sr", "2g", 0, 0.5, 0.2531], ["Rh", "1a", 0, 0, 0], ["Pd", "1b", 0.5, 0.5, 0], ["Pd", "2g", 0, 0.5, 0.6314], ["Ge", "1c", 0.5, 0.5, 0.5], ["Ge", "1d", 0, 0, 0.5], ["Ge", "2g", 0, 0.5, 0.8774]], "relaxed_in": "r²SCAN", "starting_structure": "a calculated one from the Alexandria database"}, "ground_state": {"method": "r²SCAN", "program": "dft", "energy_above_hull_meV_per_atom": 42, "magnetic_order": "none"}, "notes_on_the_results": {"notes": ["The plasma frequency is 5.22 eV in the ab plane and 2.79 along c, with a root mean square of 4.56. On their own k-mesh, these sums have 0.55 states per eV and atom at the Fermi level.", "The resistivity times λ is 9.90 × 10⁻¹⁶ Ω m² in the ab plane and 42.5 along c, with a harmonic mean of 13.3."]}, "run_times": {"this_property": ["r²SCAN single point with band energies (10 atoms, 256 k-points, bands at 50 k-points): 32 s on 4 vCPUs (AMD EPYC).", "r²SCAN single point with band energies, 4 runs (10 atoms, 256 k-points): from 14 s (bands at 115 k-points) to 49 s (bands at 320 k-points) on 16 vCPUs (AMD EPYC), summing to 2.1 min.", "BoltzTraP2, band interpolation and Boltzmann transport, 3 runs (10 atoms, 8 bands): from 4 s (50 irreducible k-points) to 6 s (252 irreducible k-points) on 4 vCPUs (Intel Xeon), summing to 16 s.", "Together these used 37 vCPU-minutes."]}}